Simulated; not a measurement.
{"formula": "Rb4CaU3S12", "space_group": "Im-3m", "property": "electric field gradients and quadrupole couplings", "method": {"name": "r²SCAN+rVV10", "program": "dft", "known_error": "In our tests on 74 crystals, 83 quadrupole couplings of various elements lay typically 10% from the measured ones, and within 25% four times in five, though small ones can be far off."}, "notes": ["The gradients are for atoms at rest. Vzz is the tensor's principal value of largest size. A coupling is the size of eQVzz/h, for the isotope's tabulated quadrupole moment Q (Stone, IAEA, INDC(NDS)-0833, 2021). A site's number counts its element's sites in the structure's order.", "Spin–orbit coupling is left out, which can move the gradients at and beside U. In our tests it moved some heavy elements' by next to nothing, and Bi's in Bi₂Se₃ by over half.", "The remaining notes are on the crystal's structure and ground state.", "The ground state's two gaps alone don't show whether spin–orbit coupling has inverted the bands.", "With spin–orbit coupling a gap in r²SCAN+rVV10 is usually too narrow, unless the bands are inverted, so it needn't be nearer the real one than the gap without."], "caution": "The crystal's structure or ground state is in some doubt; see the notes after the results.", "structure": {"cell": {"a": 10.358}, "sites": [["Rb", "8c", 0.25, 0.25, 0.25], ["Ca", "2a", 0, 0, 0], ["U", "6b", 0, 0.5, 0.5], ["S", "12d", 0.25, 0, 0.5], ["S", "12e", 0.2647, 0, 0]], "relaxed_in": "r²SCAN+rVV10", "starting_structure": "a calculated one from the Alexandria database"}, "values": {"sites": {"Rb": {"Vzz_1e21_V_per_m2": 0.47, "asymmetry": 0.0, "Vzz_axis": "along ⟨111⟩", "isotope": "87Rb", "quadrupole_coupling_size_MHz": 1.52, "highest_NQR_line_MHz": 0.76}, "Ca": {"Vzz_1e21_V_per_m2": 0.0}, "U": {"Vzz_1e21_V_per_m2": null}, "S1": {"Vzz_1e21_V_per_m2": 0.23, "asymmetry": 0.0, "isotope": "33S", "quadrupole_coupling_size_MHz": 0.392, "highest_NQR_line_MHz": 0.196}, "S2": {"Vzz_1e21_V_per_m2": -1.52, "asymmetry": 0.0, "isotope": "33S", "quadrupole_coupling_size_MHz": 2.55, "highest_NQR_line_MHz": 1.28}}}, "ground_state": {"method": "r²SCAN+rVV10", "program": "dft", "energy_above_hull_meV_per_atom": 62, "magnetic_order": "none"}, "notes_on_the_results": {"notes": ["In 10²¹ V/m², Vzz comes out as −15.7 (asymmetry 0.00) at U. That isn't given as a value, since the f shell may be partly filled, and this calculation can't be relied on for which of its orbitals are filled.", "Among the atoms of Rb, Vzz lies along 4 different directions.", "The remaining notes are on the crystal's structure and ground state.", "At its size, the gap in r²SCAN+rVV10 is typically 20 to 40% too narrow, by our tests, and can be under half the real one."]}, "run_times": {"this_property": ["r²SCAN+rVV10 single point with electric field gradients (20 atoms, 5×5×5 k-mesh): 79 s on 4 vCPUs (Intel Xeon)."]}}